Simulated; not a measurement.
{"formula": "Mg2TiO4", "space_group": "P4_122", "property": "dielectric response", "method": {"name": "r²SCAN perturbation theory, at 0 K", "program": "dft", "known_error": "In our tests against measurements, in r²SCAN, electronic permittivities under 5, in transition metals' compounds, were typically 10% off (4 crystals), and static ones under 20 were 4% off (85, mostly measured at room temperature)."}, "notes": ["The indices and the reflectance, at normal incidence, hold well below the gap and above the vibrations, and the polarisability is by Clausius and Mossotti's relation. A single permittivity is a mean over directions, and the single index and the reflectance follow from the mean electronic permittivity. The principal indices are listed lowest first, and the birefringence is their spread.", "Tensors have x along a and y in the plane of a and b, and a Born tensor is that of the atom at its site's listed position, with a row for each direction of the field. An element's sites are numbered in the structure's order.", "The listed frequencies are harmonic, at Γ and transverse, with each degenerate set given once. Stability away from Γ wasn't calculated.", "The static permittivity is for a cell that keeps its shape, so it leaves out any part from a piezoelectric strain.", "The remaining notes are on the crystal's structure and ground state.", "In a wide-gap oxide of Ti, V, Nb, Ta, Mo or W, the gap in r²SCAN is typically 0 to 15% below the measured edge of absorption, by our tests."], "values": {"static_permittivity": 14.9, "electronic_permittivity": 3.79, "ionic_permittivity": 11.1, "refractive_index": 1.95, "principal_refractive_indices": [1.937, 1.937, 1.964], "birefringence": 0.027, "reflectance_below_the_gap": 0.103, "electronic_polarisability_Å3_per_formula_unit": 8.62, "static_permittivity_tensor": [[13.0, 0, 0], [0, 13.0, 0], [0, 0, 18.7]], "electronic_permittivity_tensor": [[3.75, 0, 0], [0, 3.75, 0], [0, 0, 3.86]], "born_charges_e": [{"site": "Mg1", "mean": 1.92, "tensor": [[2.55, 0, -0.68], [0, 1.34, 0], [-0.45, 0, 1.88]]}, {"site": "Mg2", "mean": 2.28, "tensor": [[2.29, -0.13, 0.3], [-0.13, 2.29, -0.3], [-0.14, 0.14, 2.26]]}, {"site": "Ti", "mean": 4.64, "tensor": [[4.82, 0, 1.02], [0, 4.22, 0], [1.4, 0, 4.88]]}, {"site": "O1", "mean": -2.16, "tensor": [[-2.46, -0.75, -0.04], [-0.72, -2.4, -0.07], [-0.03, 0.14, -1.61]]}, {"site": "O2", "mean": -2.26, "tensor": [[-2.0, 0.51, -0.16], [0.48, -1.9, 0.24], [-0.33, 0.28, -2.89]]}], "infrared_active_frequencies_cm-1": [151, 151, 206, 240, 254, 255, 270, 272, 282, 290, 325, 328, 336, 356, 374, 403, 406, 417, 428, 444, 447, 478, 482, 520, 549, 571, 581, 602, 602, 657, 719], "permittivity_that_each_adds": [0.08, 0.17, 1.71, 0.12, 0.13, 0.09, 0.13, 0.15, 0.6, 0.42, 0.68, 0.57, 1.56, 1.24, 0.36, 0.09, 0.82, 0.16, 0.54, 0.19, 0.02, 0.1, 0.07, 0.11, 0.22, 0.08, 0.53, 0.08, 0.07, 0.0, 0.02], "other_optical_frequencies_cm-1": [125, 170, 181, 191, 233, 267, 273, 293, 304, 339, 349, 351, 381, 385, 387, 412, 445, 445, 490, 495, 500, 543, 544, 545, 552, 577, 627, 639, 673, 729], "highest_polar_longitudinal_frequency_cm-1": 782}, "measured": ["Measured on Mg2TiO4 (alloy, Fd-3m): highest zone-centre phonon 728 cm⁻¹ (Raman spectroscopy).", "Measured on Mg2TiO4 (cubic, Fd-3m): refractive index 1.959 (at 589 nm).", "Measured on Mg2TiO4 (Fd-3m): static permittivity 14.4 (ceramic, microwave frequency).", "Measured on Mg2TiO4 (phase not stated): static permittivity 14 (ceramic, at 1 MHz).", "Measured on Mg2TiO4 (Fd-3m): static permittivity 16 (ceramic)."], "structure": {"cell": {"a": 5.978, "c": 8.395}, "sites": [["Mg", "4a", 0, 0.2484, 0], ["Mg", "4c", 0.2521, 0.2521, 0.375], ["Ti", "4b", 0.5, 0.2365, 0], ["O", "8d", 0.0265, 0.2627, 0.7523], ["O", "8d", 0.2607, 0.4831, 0.9834]], "relaxed_in": "r²SCAN", "starting_structure": "a calculated one from the Materials Cloud three-dimensional crystals database, as copied in the data set Massive Atomic Diversity"}, "ground_state": {"method": "r²SCAN", "program": "dft", "energy_above_hull_meV_per_atom": 5, "magnetic_order": "none"}, "notes_on_the_results": {"notes": ["Of the 11.1 that the ions add to the mean permittivity, 1.71 comes from the vibration at 206 cm⁻¹ (kinetic energy 40% Mg, 35% Ti and 26% O), 1.56 from that at 336 cm⁻¹ (67% O, 18% Mg and 15% Ti) and 1.24 from that at 356 cm⁻¹ (45% Mg, 38% O and 17% Ti). The lowest vibration that adds 0.1 or more is at 151 cm⁻¹ (69% Ti, 20% Mg and 11% O), and adds 0.17. The polar vibrations' mean frequency, weighted by what each adds and taken over inverse squares, is 301 cm⁻¹.", "The lowest optical vibration's kinetic energy is 64% Ti, 18% Mg and 18% O, and the highest one's 94% O."]}, "run_times": {"this_property": ["r²SCAN DFPT Γ-point phonons, permittivity and Born charges with their ground state (28 atoms, 36 k-points): 5.8 min on 16 vCPUs (AMD EPYC)."]}}